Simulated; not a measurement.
{"formula": "Ag4CdGe2S7", "space_group": "Cc", "property": "surface energy and band edges", "of": {"face": "(1 0 -1)", "terminations": ["Ag, with S at 0.41 Å beneath it as cut", "S, with Ge at 0.37 Å beneath it as cut"]}, "method": {"name": "r²SCAN on a slab", "program": "dft"}, "notes": ["The cut breaks 7.3 Ag–S (2.48 to 2.70 Å), 1.5 Cd–S (2.57 Å) and 1.5 Ge–S (2.23 Å) bonds per nm², for the two new faces together.", "The slab's two sides differ, so its energy and stress are their means, and any pair of numbers is in the order of the terminations.", "The slab is bare and stoichiometric. A learned potential (PET-OMat) chose its cut.", "The remaining notes are on the crystal's structure and ground state.", "r²SCAN puts Cu's and Ag's filled d levels too high, so such a compound's gap is typically 0.6 to 1.1 eV too narrow, and can close."], "caution": "Some of these results are doubtful; see the notes after them.", "structure": {"cell": {"a": 17.568, "b": 6.834, "c": 10.588, "beta": 93.36}, "sites": [["Ag", "4a", 0, 0.1178, 0], ["Ag", "4a", 0.0683, 0.2998, 0.3547], ["Ag", "4a", 0.2182, 0.3148, 0.0744], ["Ag", "4a", 0.2752, 0.1703, 0.4543], ["Cd", "4a", 0.4275, 0.1697, 0.1657], ["Ge", "4a", 0.138, 0.1799, 0.711], ["Ge", "4a", 0.349, 0.3279, 0.7849], ["S", "4a", 0.046, 0.3245, 0.8143], ["S", "4a", 0.1098, 0.1252, 0.1656], ["S", "4a", 0.1636, 0.3421, 0.5412], ["S", "4a", 0.2445, 0.1722, 0.8571], ["S", "4a", 0.3185, 0.3591, 0.2557], ["S", "4a", 0.3895, 0.1852, 0.6127], ["S", "4a", 0.4398, 0.2917, 0.9379]], "relaxed_in": "r²SCAN", "starting_structure": "a calculated one from the Materials Project", "slab": {"atoms": 140, "thickness_A": 23.2, "surface_cell": {"a": 6.83, "b": 19.97, "gamma": 90.0}}}, "values": {"mean_surface_energy_J_per_m2": null, "ionisation_energy_eV": null, "electron_affinity_eV": null}, "ground_state": {"method": "r²SCAN", "program": "dft", "energy_above_hull_meV_per_atom": 4, "magnetic_order": "none"}, "notes_on_the_results": {"notes": ["As cut, the slab has an electric field inside, from a polar cut or from charge that passes between its sides, and it wasn't relaxed. Another termination of this face needn't have one. Such a field tilts a slab's levels, and makes its energy depend on its thickness. So its figures are unreliable, and none is given as a value."], "on_the_method": {"known_error": "None applies, since it gives no value."}}, "run_times": {"this_property": ["The learned potential PET-OMat, first guess at the structure, which DFT may not use (28 atoms): 10 s on 4 vCPUs (AMD EPYC).", "The learned potential PET-OMat, screening and relaxations of candidate slabs, 7 runs: from 94 s (at most 128 atoms, 1 face) to 12 min (at most 128 atoms, 17 faces) on 16 vCPUs, summing to 29 min.", "r²SCAN single point, 37 runs: from 17 s (28 atoms, 36 k-points) to 15 min (168 atoms, 18 k-points, cell with vacuum) on 16 vCPUs (AMD EPYC), summing to 2.3 h.", "r²SCAN single point, 4 runs (28 atoms): from 32 s (18 k-points) to 46 s (24 k-points) on 4 vCPUs (AMD EPYC), summing to 2.8 min.", "r²SCAN relaxation in a fixed cell, 3 runs (cell with vacuum): from 2.0 min (84 atoms, 3 k-points, 9 steps) to 10 min (140 atoms, 12 k-points, 6 steps) on 16 vCPUs (AMD EPYC), summing to 23 min.", "r²SCAN single point with band energies, 2 runs: 20 s (28 atoms, 30 k-points, bands at 1 k-point) and 15 min (140 atoms, 24 k-points, bands at 11 k-points, cell with vacuum) on 16 vCPUs (AMD EPYC).", "r²SCAN single point with band energies (28 atoms, 15 k-points, bands at 1 k-point): 30 s on 4 vCPUs (AMD EPYC).", "HSE06 single point with band energies (28 atoms, 30 k-points, bands at 2 k-points): 93 s on 32 vCPUs (AMD EPYC).", "HSE06 single point (84 atoms, 6 k-points, cell with vacuum): 2.3 h on 32 vCPUs (Intel Xeon).", "Together these used 128 vCPU-hours.", "These runs were for 11 cuts of its faces together."]}}